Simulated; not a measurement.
{"material": "amorphous SiO₂/largely crystalline HfO₂ with an oxide layer of 50% Mg and 50% Ti", "family": "dipole layers between amorphous silica and largely crystalline hafnia", "design": {"dopant": "Mg", "codopant": "Ti", "share": 50}, "added_cations_1e14_per_cm2": {"Mg": 3.63, "Ti": 3.63}, "method": "Learned potentials made this structure. NEP89 quenched the two films, and PET-MAD relaxed them, and then, with every mass set to 25 u, melted the middle of the stack at 5000 K, held it at 3200 K for 4.5 ps, cooled it to 1400 K in 9 ps and then to 100 K, and relaxed it. r²SCAN at 500 eV (PAW, Γ point, dipole correction) then relaxed it for up to 12 steps, towards 0.12 eV/Å. Atoms tagged 0 stayed where the potentials put them, and those tagged 2 moved as one body. The undoped stacks' and crystalline oxides' values were calculated beforehand in the DFT code, with the same PAW files. A threshold shift is the vacuum step of a blank, which is the same stack with a layer of HfO₂, less this stack's.", "check_against_measurements": "This method missed its check: for six elements, differences between mean shifts were 0.32 V off, where 0.25 was allowed and predicting no change gives 0.44. That supports a large change's direction, and not its size. The other quantities are unchecked. Measured with Ti alone, in other stacks: about +0.25 V for 1 nm of its oxide (Maeng et al., Applied Physics Letters 96, 082905, 2010).", "limits": "There is no silicon channel, gate metal or fixed charge, and the layer was put at the interface by hand. The potentials have no explicit long-range electrostatics. PET-MAD's energies favour large dipoles more than r²SCAN's do, so it probably exaggerates differences between layers. The slab's free faces can set its gap. The melt's height is fixed by an assumed volume for each oxide, which the added thickness mostly repeats.", "note": "This is one small glass. Its step scatters from glass to glass by 0.6 to 1.2 V, depending on the layer, so only the mean of many is a prediction. A state's shares are as the DFT code divides it among the atoms, and another division would give other shares.", "zero_of_the_shifts": "The blank only adds HfO₂ to HfO₂, which should shift nothing, yet its vacuum step lies 0.26 ± 0.05 V from that of the stack with no layer, for an unknown cause. So the zero of these shifts is unsure by about that much, and those from the blank were mostly more negative than the measured ones. This layer's mean shift is negative from the blank and positive from the stack with no layer, so the calculation doesn't show which way it moves a threshold.", "threshold_shift_of_all_cells_V": {"mean": -0.203, "standard_error": 0.084, "cells": 128, "mean_from_the_stack_with_no_layer": 0.062}, "r2SCAN": {"vacuum_step_hafnia_less_silica_eV": -0.568, "slab_gap_eV": 2.829, "highest_filled_state_shares": {"O": 0.94, "Si": 0.0, "Hf": 0.05, "Ti": 0.0, "Mg": 0.0}, "lowest_empty_state_shares": {"O": 0.19, "Si": 0.0, "Hf": 0.01, "Ti": 0.79, "Mg": 0.01}, "threshold_shift_V": -1.107, "largest_force_left_eV_per_angstrom": 0.087, "dopants": {"Mg": {"effective_coordination_number": 4.37, "oxygen_bond_angstrom": 2.03, "share_of_its_oxygens_on_Si": 0.64, "share_of_its_oxygens_on_Hf": 0.5}, "Ti": {"effective_coordination_number": 4.33, "oxygen_bond_angstrom": 1.851, "share_of_its_oxygens_on_Si": 0.47, "share_of_its_oxygens_on_Hf": 0.47}}, "Si_O_Si_bridges": 38, "oxygens_on_one_Si": 20, "O_O_bonds": 0}, "structure_from_the_learned_potentials": {"cell_angstrom": [10.5, 10.5, 29.0], "elements": "O O O Si O O O Si Si Si O O O O Si O O O O O O O O O O Si Si O O O Si Si O Si O O Si O O O Si Si Si O Si O O Si O O O O O O O O Si O Si O O Si Si O Si O Si Si O Si O O O Hf O O Hf O O Hf O O O Hf O O Hf Hf Hf O O Hf Hf O O O Hf Hf O O O O O O O Hf O Hf Hf Hf O O O O O O O Hf O O Hf O O Hf O Hf O O O Hf Hf O Hf O O O O O O O O Hf Hf O Ti O Mg Mg O Ti O Mg O Mg O O O O O O O Ti O Ti", "tags": "10011101101011011000001010011010111000100000101001110010001011000011011122122111111212222111221121222212211112121222111122112111111121211222212111111111111111111111", "positions_angstrom": [[6.012, 9.699, 12.304], [8.244, 7.063, 5.354], [1.873, 1.411, 7.173], [9.834, 1.211, 11.9], [0.324, 5.934, 12.361], [2.239, 6.165, 10.354], [1.326, 9.439, 7.442], [7.527, 5.29, 11.522], [0.169, 3.106, 9.535], [7.905, 9.722, 8.649], [9.186, 8.496, 17.242], [9.821, 8.393, 6.632], [7.756, 6.709, 12.257], [8.3, 0.916, 11.426], [4.308, 3.884, 6.562], [0.431, 0.096, 11.513], [3.964, 3.935, 10.789], [9.495, 9.501, 8.979], [7.973, 9.884, 5.439], [5.726, 4.216, 5.839], [7.394, 2.097, 5.706], [3.8, 10.243, 7.667], [3.208, 0.053, 17.38], [7.485, 3.846, 7.756], [7.501, 5.528, 9.868], [7.238, 3.66, 6.143], [0.405, 1.994, 6.923], [1.779, 3.383, 9.444], [6.129, 4.624, 11.977], [1.698, 5.361, 7.909], [9.213, 7.672, 15.835], [2.68, 9.256, 8.29], [10.375, 2.543, 11.086], [1.701, 9.614, 11.327], [5.205, 2.015, 12.059], [7.784, 0.582, 7.769], [1.443, 4.853, 6.379], [3.001, 4.612, 5.868], [2.888, 6.806, 12.737], [8.394, 4.509, 5.364], [8.338, 4.94, 8.614], [3.43, 1.327, 7.563], [1.965, 6.646, 8.848], [0.536, 7.417, 8.905], [7.428, 10.021, 11.582], [4.382, 4.26, 8.166], [9.675, 4.352, 9.42], [0.031, 8.687, 8.035], [7.431, 8.528, 7.611], [2.27, 9.638, 9.812], [2.959, 9.778, 12.269], [9.934, 8.337, 14.539], [0.649, 3.451, 6.286], [0.347, 5.81, 5.575], [7.133, 9.603, 10.037], [4.195, 2.248, 6.475], [9.213, 5.822, 5.89], [9.158, 5.789, 7.517], [2.715, 3.119, 13.892], [9.852, 1.128, 6.042], [0.93, 8.168, 11.631], [3.532, 9.112, 16.681], [8.248, 0.815, 6.215], [3.086, 7.684, 8.23], [8.273, 8.459, 6.196], [10.147, 2.132, 8.318], [1.648, 6.687, 11.764], [3.453, 3.453, 9.363], [3.798, 1.894, 9.035], [4.899, 3.601, 12.083], [8.686, 4.288, 12.042], [1.347, 4.919, 17.978], [9.204, 1.072, 21.37], [5.281, 9.908, 22.071], [4.981, 6.405, 19.682], [4.007, 2.766, 23.268], [5.48, 6.229, 21.758], [5.531, 2.794, 19.581], [9.567, 7.966, 20.854], [2.25, 4.206, 19.522], [2.967, 7.892, 17.569], [7.734, 5.037, 18.631], [8.412, 2.027, 18.264], [2.9, 7.791, 23.015], [10.195, 10.424, 19.354], [1.112, 4.442, 21.575], [5.374, 2.696, 21.728], [7.834, 1.029, 22.906], [0.443, 6.438, 21.558], [3.057, 8.947, 15.137], [0.551, 2.713, 19.663], [4.643, 1.298, 18.65], [2.66, 4.445, 22.878], [3.461, 9.746, 23.463], [8.943, 3.746, 21.056], [7.311, 6.896, 20.728], [0.042, 2.64, 21.835], [1.414, 0.719, 18.562], [6.079, 8.177, 22.56], [6.929, 6.016, 23.256], [3.866, 4.349, 21.233], [6.394, 4.414, 21.351], [2.965, 1.552, 13.803], [8.794, 9.55, 22.869], [1.206, 8.386, 22.105], [9.283, 3.738, 18.959], [2.851, 2.092, 19.021], [9.46, 2.307, 15.616], [5.691, 4.792, 18.844], [8.055, 7.65, 22.43], [2.345, 3.528, 15.426], [9.203, 2.699, 23.388], [5.495, 0.382, 14.655], [1.529, 2.775, 23.44], [1.63, 6.2, 23.319], [1.184, 0.783, 21.9], [4.891, 9.619, 19.592], [8.54, 7.039, 19.152], [10.205, 3.952, 14.488], [5.574, 5.337, 16.699], [10.291, 9.879, 21.307], [3.934, 7.819, 21.357], [1.973, 9.56, 19.63], [6.471, 1.38, 15.949], [6.218, 0.086, 23.646], [0.854, 4.954, 16.132], [8.384, 0.399, 15.802], [5.162, 8.727, 16.738], [9.981, 3.626, 16.982], [3.044, 7.913, 19.535], [4.423, 0.456, 13.011], [2.039, 6.336, 20.156], [7.966, 4.342, 22.753], [3.798, 4.415, 18.294], [6.497, 0.968, 21.342], [9.958, 5.747, 19.69], [4.983, 2.324, 16.926], [6.728, 2.781, 23.236], [9.359, 6.075, 22.766], [3.884, 0.97, 21.392], [4.085, 6.057, 23.277], [8.816, 0.1, 17.922], [2.759, 1.165, 23.039], [6.832, 7.334, 17.895], [6.205, 9.062, 18.474], [7.629, 7.471, 15.267], [4.021, 4.047, 16.396], [9.561, 7.572, 12.654], [6.465, 0.269, 17.729], [6.051, 7.007, 16.225], [2.482, 6.106, 15.445], [6.698, 7.941, 13.375], [7.809, 9.236, 19.276], [9.218, 10.088, 14.214], [5.166, 7.167, 14.491], [9.828, 1.39, 13.527], [9.894, 6.273, 16.16], [8.409, 9.199, 12.61], [4.124, 3.914, 13.507], [1.651, 3.593, 12.765], [0.136, 0.882, 16.988], [3.321, 7.246, 14.436], [7.614, 2.837, 15.316], [10.386, 4.112, 12.724]]}, "structure_after_r2SCAN": {"cell_angstrom": [10.5, 10.5, 29.0], "elements": "O O O Si O O O Si Si Si O O O O Si O O O O O O O O O O Si Si O O O Si Si O Si O O Si O O O Si Si Si O Si O O Si O O O O O O O O Si O Si O O Si Si O Si O Si Si O Si O O O Hf O O Hf O O Hf O O O Hf O O Hf Hf Hf O O Hf Hf O O O Hf Hf O O O O O O O Hf O Hf Hf Hf O O O O O O O Hf O O Hf O O Hf O Hf O O O Hf Hf O Hf O O O O O O O O Hf Hf O Ti O Mg Mg O Ti O Mg O Mg O O O O O O O Ti O Ti", "tags": "10011101101011011000001010011010111000100000101001110010001011000011011122122111111212222111221121222212211112121222111122112111111121211222212111111111111111111111", "positions_angstrom": [[6.13, 9.834, 12.346], [8.244, 7.063, 5.354], [1.873, 1.411, 7.173], [9.928, 1.316, 11.876], [0.435, 6.037, 12.419], [2.238, 6.166, 10.351], [1.326, 9.439, 7.442], [7.632, 5.393, 11.512], [0.204, 3.136, 9.503], [7.905, 9.722, 8.649], [9.407, 8.708, 17.187], [9.821, 8.393, 6.632], [7.878, 6.821, 12.22], [8.395, 1.023, 11.378], [4.308, 3.884, 6.562], [0.521, 0.181, 11.523], [4.036, 3.953, 10.769], [9.495, 9.501, 8.979], [7.973, 9.884, 5.439], [5.726, 4.216, 5.839], [7.394, 2.097, 5.706], [3.8, 10.243, 7.667], [3.399, 0.31, 17.27], [7.485, 3.846, 7.756], [7.558, 5.603, 9.856], [7.238, 3.66, 6.143], [0.405, 1.994, 6.923], [1.813, 3.41, 9.416], [6.235, 4.704, 11.929], [1.698, 5.361, 7.909], [9.405, 7.891, 15.772], [2.68, 9.256, 8.29], [10.467, 2.626, 11.058], [1.792, 9.702, 11.332], [5.327, 2.095, 12.066], [7.784, 0.582, 7.769], [1.443, 4.853, 6.379], [3.001, 4.612, 5.868], [3.049, 6.9, 12.66], [8.394, 4.509, 5.364], [8.338, 4.94, 8.614], [3.43, 1.327, 7.563], [1.965, 6.646, 8.848], [0.536, 7.417, 8.905], [7.522, 10.141, 11.575], [4.382, 4.26, 8.166], [9.693, 4.362, 9.386], [0.031, 8.687, 8.035], [7.431, 8.528, 7.611], [2.294, 9.685, 9.797], [3.07, 9.899, 12.238], [10.146, 8.551, 14.489], [0.649, 3.451, 6.286], [0.347, 5.81, 5.575], [7.162, 9.671, 10.054], [4.195, 2.248, 6.475], [9.213, 5.822, 5.89], [9.158, 5.789, 7.517], [2.841, 3.273, 13.86], [9.852, 1.128, 6.042], [1.045, 8.247, 11.638], [3.702, 9.364, 16.57], [8.248, 0.815, 6.215], [3.086, 7.684, 8.23], [8.273, 8.459, 6.196], [10.147, 2.132, 8.318], [1.749, 6.756, 11.774], [3.484, 3.455, 9.367], [3.798, 1.894, 9.035], [5.012, 3.679, 12.048], [8.805, 4.405, 12.023], [1.634, 5.28, 17.857], [9.367, 1.354, 21.271], [5.444, 10.191, 21.971], [5.151, 6.715, 19.558], [4.17, 3.048, 23.169], [5.643, 6.511, 21.659], [5.728, 3.042, 19.495], [9.742, 8.235, 20.736], [2.408, 4.49, 19.431], [3.047, 8.188, 17.446], [7.9, 5.281, 18.536], [8.607, 2.28, 17.933], [3.063, 8.074, 22.915], [10.375, 10.718, 19.259], [1.275, 4.724, 21.476], [5.537, 2.978, 21.629], [7.997, 1.311, 22.807], [0.606, 6.72, 21.459], [3.31, 9.215, 14.997], [0.713, 3.022, 19.571], [4.813, 1.556, 18.581], [2.823, 4.727, 22.778], [3.624, 10.028, 23.364], [9.089, 4.008, 20.951], [7.493, 7.147, 20.633], [0.205, 2.922, 21.736], [1.614, 0.954, 18.446], [6.242, 8.459, 22.46], [7.092, 6.299, 23.156], [4.029, 4.631, 21.133], [6.558, 4.697, 21.252], [3.069, 1.699, 13.798], [8.957, 9.832, 22.769], [1.369, 8.669, 22.006], [9.423, 3.98, 18.875], [3.015, 2.346, 18.917], [9.606, 2.539, 15.702], [5.858, 5.053, 18.789], [8.218, 7.933, 22.33], [2.503, 3.75, 15.379], [9.366, 2.981, 23.288], [5.635, 0.596, 14.67], [1.692, 3.057, 23.341], [1.794, 6.482, 23.22], [1.347, 1.065, 21.8], [5.048, 9.872, 19.522], [8.726, 7.275, 19.065], [10.367, 4.113, 14.493], [5.753, 5.587, 16.653], [10.454, 10.161, 21.207], [4.097, 8.101, 21.257], [2.159, 9.822, 19.54], [6.651, 1.622, 15.909], [6.381, 0.368, 23.546], [1.061, 5.216, 16.056], [8.534, 0.583, 15.753], [5.315, 8.927, 16.695], [10.262, 3.902, 16.978], [3.226, 8.166, 19.419], [4.52, 0.57, 13.061], [2.211, 6.616, 20.076], [8.129, 4.625, 22.654], [3.999, 4.642, 18.243], [6.66, 1.25, 21.242], [10.145, 5.972, 19.562], [5.165, 2.584, 16.861], [6.891, 3.064, 23.137], [9.522, 6.357, 22.666], [4.047, 1.252, 21.293], [4.248, 6.339, 23.178], [8.994, 0.281, 17.834], [2.922, 1.447, 22.939], [7.043, 7.597, 17.805], [6.368, 9.297, 18.42], [7.823, 7.724, 15.204], [4.19, 4.299, 16.341], [9.691, 7.7, 12.646], [6.617, 0.5, 17.682], [6.237, 7.24, 16.166], [2.722, 6.353, 15.369], [6.87, 8.099, 13.334], [7.989, 9.491, 19.206], [9.387, 10.29, 14.187], [5.354, 7.359, 14.424], [9.936, 1.583, 13.477], [10.045, 6.473, 16.075], [8.534, 9.33, 12.586], [4.252, 4.041, 13.462], [1.772, 3.722, 12.723], [0.329, 1.078, 16.875], [3.524, 7.476, 14.322], [7.789, 3.069, 15.255], [10.493, 4.19, 12.735]]}, "run_times": ["melt and quench of 2 cells with the learned potential PET-MAD, 64 runs (164 atoms): 3,174 to 5,339 s each on 4 vCPUs (AMD EPYC, Intel Xeon).", "r²SCAN relaxation, 128 runs (164 atoms): 105 to 850 s each on 16 vCPUs (AMD EPYC, Intel Xeon).", "HSE06 single point, 4 runs (164 atoms): 424 to 1,184 s each on 16 vCPUs (AMD EPYC, Intel Xeon)."]}